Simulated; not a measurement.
{"formula": "TaVO5", "space_group": "P4/n", "property": "band gap", "method": {"name": "HSE06, without phonons or spin–orbit coupling, but for the values that name the coupling", "program": "dft", "known_error": "In our tests on 25 oxides of early transition metals to which it gave 2 to 4 eV, HSE06 missed the measured gap, mostly an edge of absorption, by 0.4 eV on average, and was usually too wide."}, "notes": ["The change that spin–orbit coupling makes to the gap is from HSE06 made self-consistent with it."], "values": {"band_gap_eV": 3.32, "gap_type": "indirect", "valence_top_at": "R", "conduction_bottom_at": "Γ", "least_direct_gap_eV": 3.44, "least_direct_gap_at": "Z", "band_gap_with_spin_orbit_eV": 3.32, "least_direct_gap_with_spin_orbit_eV": 3.43}, "structure": {"origin_choice": 2, "cell": {"a": 6.749, "c": 3.989}, "sites": [["Ta", "2c", 0.25, 0.25, 0.2886], ["V", "2a", 0.25, 0.75, 0], ["O", "2c", 0.25, 0.25, 0.7442], ["O", "8g", 0.0417, 0.719, 0.7636]], "relaxed_in": "r²SCAN", "starting_structure": "a calculated one from the Open Quantum Materials Database"}, "ground_state": {"method": "r²SCAN", "program": "dft", "energy_above_hull_meV_per_atom": 26, "band_gap_eV": 2.3, "band_gap_with_spin_orbit_eV": 2.3, "magnetic_order": "none"}, "notes_on_the_results": {"notes": ["The remaining notes are on the crystal's structure and ground state.", "The crystal lies 26 meV per atom above another structure of this formula, a measured one (COD 1001386) in space group Pnma."]}, "run_times": {"this_property": ["HSE06 single point with band energies, 2 runs (14 atoms): 16 s (45 k-points, bands at 2 k-points) and 17 s (54 k-points, bands at 3 k-points) on 16 vCPUs (AMD EPYC).", "HSE06+SOC single point with band energies (14 atoms, 45 k-points, bands at 2 k-points): 1.7 min on 16 vCPUs (AMD EPYC).", "Together these used 37 vCPU-minutes."]}}